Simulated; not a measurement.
{"formula": "LaCuZnGe2", "space_group": "I-4m2", "property": "relaxed structure and formation energy", "method": {"name": "r²SCAN", "program": "dft", "known_error": "On alloys and other crystals with few anions or none in our tests, it missed measured formation enthalpies by 0.05 eV per atom and volumes by 1.5% on average. Its competing phases and elements may have used any of our builds. Put on one zero, their energies agreed within 0.13 meV per atom in nine of ten, but about one magnetic run in fifty ended in another state."}, "notes": ["A learned potential took the relaxation's first steps, and DFT finished it. No distortion of lower symmetry was looked for, except any that an order of spins or orbitals brings, so the crystal may be unstable against one.", "The hull is built from a list of measured and predicted phases of these elements, in the same method. Most of those were relaxed by a learned potential and then loosely by DFT, which in a few left the potential's cell as it was.", "In our tests the cohesive energies of 22 transition metals missed by 0.4 eV per atom on average, and a compound carries its elements' errors in proportion.", "The states at the Fermi level are averaged over about 0.1 eV.", "The formation energy is relative to double hcp La, fcc Cu, hcp Zn and diamond Ge.", "Our list of phases has no other structure of this formula, so none was compared."], "values": {"formation_energy_eV_per_atom": -0.558, "energy_above_hull_meV_per_atom": 13, "cohesive_energy_eV_per_atom": 3.97, "band_gap_eV": 0.0, "states_at_fermi_level_per_eV_per_atom": 0.29, "unenhanced_sommerfeld_coefficient_mJ_per_K2_per_mol_of_atoms": 0.69, "density_g_per_cm3": 7.3, "volume_Å3_per_atom": 18.8, "magnetic_order": "none", "dimensions_of_bonding": 3, "is_polar": false, "nearest_neighbours_Å": {"Cu–Ge": 2.51, "Zn–Ge": 2.51, "La–Ge": 3.27}, "neighbours": {"La": "8 Ge at 3.27 Å, 4 Cu at 3.35 Å and 4 Zn at 3.35 Å [2 more Ge at 3.89 Å]", "Cu": "4 Ge at 2.51 Å, 4 Zn at 3.02 Å and 4 La at 3.35 Å", "Zn": "4 Ge at 2.51 Å, 4 Cu at 3.02 Å and 4 La at 3.35 Å", "Ge": "2 Cu at 2.51 Å, 2 Zn at 2.51 Å, 1 Ge at 2.51 Å and 4 La at 3.27 Å [1 more La at 3.89 Å]"}, "lowest_mixture_of_other_formulas": [{"formula": "LaCu2Ge2", "space_group": "I4/mmm", "share_of_atoms": 0.4, "formation_energy_eV_per_atom": -0.601, "structure_is_from": "the Materials Project"}, {"formula": "La2Zn6Ge3", "space_group": "P-62m", "share_of_atoms": 0.293, "formation_energy_eV_per_atom": -0.513, "structure_is_from": "the Materials Project"}, {"formula": "LaCuGe2", "space_group": "Cmcm", "share_of_atoms": 0.16, "formation_energy_eV_per_atom": -0.678, "structure_is_from": "the Materials Project"}, {"formula": "La2Zn3Ge6", "space_group": "Cmcm", "share_of_atoms": 0.147, "formation_energy_eV_per_atom": -0.484, "structure_is_from": "the Materials Project"}], "energy_above_that_mixture_meV_per_atom": 13}, "structure": {"cell": {"a": 4.273, "c": 10.296}, "sites": [["La", "2a", 0, 0, 0], ["Cu", "2c", 0, 0.5, 0.25], ["Zn", "2d", 0, 0.5, 0.75], ["Ge", "4e", 0, 0, 0.3779]], "relaxed_in": "r²SCAN", "before_relaxation": {"source": "a calculated one from the Alexandria database", "space_group": "I-4m2", "cell": {"a": 4.266, "c": 10.573}, "sites": [["La", "2a", 0, 0, 0], ["Cu", "2c", 0, 0.5, 0.25], ["Zn", "2d", 0, 0.5, 0.75], ["Ge", "4e", 0, 0, 0.3794]]}}, "notes_on_the_results": {"notes": ["No lower state came from starting with parallel spins.", "Its electrons could fill whole bands, but these overlap the next by at least 1.09 eV."]}, "run_times": {"relaxation_and_ground_state": ["The learned potential PET-MAD, first guess at the structure, which DFT may not use (5 atoms): 16 s on 4 vCPUs (AMD EPYC).", "r²SCAN single point, 5 runs (5 atoms): from 9 s (400 k-points, light settings) to 18 s (972 k-points) on 4 vCPUs (AMD EPYC), summing to 64 s.", "r²SCAN relaxation, 2 runs (5 atoms, 5 steps): 18 s (400 k-points) and 32 s (972 k-points) on 4 vCPUs (AMD EPYC).", "r²SCAN single point with band energies (5 atoms, 512 k-points, bands at 199 k-points): 25 s on 4 vCPUs (AMD EPYC).", "Together these used 10 vCPU-minutes."]}}